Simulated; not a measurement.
{"formula": "Na4Sc3NpS8", "space_group": "R-3m", "property": "magnetic ground state among collinear orders", "method": {"name": "r²SCAN", "program": "dft", "known_error": "On compounds of Ce, Yb and the actinides in our tests, it told rightly whether a magnet has a net moment or is an antiferromagnet in 29 of 41, and gave moments to 30 of 43 that have no magnetic order."}, "notes": ["The moments are spins alone, and a site's is that within a sphere whose radius is about 0.4 of its atom's shortest bond.", "The values with spin–orbit coupling rest on a further run, with no atom moved and the spins started along c. All the others leave it out. A small change in an actinide's spin doesn't show that the coupling matters little.", "A partly filled 5f shell has several states in r²SCAN, and a calculation can end in one that is up to 0.1 eV per atom above the lowest, with another gap and another ranking of the magnetic orders.", "The moments on neptunium are the spins alone, without the orbital moment, which opposes the spin and is usually as large or larger. The real moments on neptunium, and their order, may be quite different, or they may vanish.", "r²SCAN puts the filled 5f levels of neptunium too high and the empty ones too low, so the real gap may be much wider than r²SCAN's.", "With spin–orbit coupling a gap in r²SCAN is usually too narrow, so it needn't be nearer the real one than the gap without."], "caution": "Some of these results are doubtful; see the notes after them.", "structure": {"cell": {"a": 7.701, "c": 19.728}, "sites": [["Na", "3a", 0, 0, 0], ["Na", "9e", 0.5, 0, 0], ["Sc", "9d", 0.5, 0, 0.5], ["Np", "3b", 0, 0, 0.5], ["S", "6c", 0, 0, 0.2387], ["S", "18h", 0.1585, 0.8415, 0.0927]], "relaxed_in": "r²SCAN", "starting_structure": "a calculated one from the Alexandria database"}, "values": {"magnetic_order": "antiferromagnetic", "kind_of_order_is_decided_in_this_method": false, "net_moment_μB_per_formula_unit": 0.0, "site_moments_μB": {"Sc": [0.03, -0.03], "Np": [3.51, -3.51]}, "with_spin_orbit": {"sizes_of_spin_moments_μB": {"Np": 3.35}}, "without_it_on_the_same_k_points": {"sizes_of_spin_moments_μB": {"Np": 3.51}}, "list_of_orders": null}, "ground_state": {"method": "r²SCAN", "program": "dft", "energy_above_hull_meV_per_atom": 20}, "notes_on_the_results": {"notes": ["The magnetic order is undecided, since the states that were compared may fill their orbitals differently. The values are for the one that ends lowest. Spins are parallel out to 7.70 Å, and opposed in all of the Np–Np pairs at 7.94 Å and in all at 11.06 Å. The spins form alternating (001) layers, 6.6 Å apart. With its spins parallel, the net moment is 4.00 μB per formula unit, which counts the spin outside the spheres too.", "This is the lowest state found from four collinear starts. Relaxing this order promised next to no gain, so its structure is the one to which the parallel start relaxed. Another order may be as low or lower, so the one that is given isn't established.", "The runs that ranked the magnetic orders may have filled the f orbitals differently, so their differences in energy aren't given.", "The rougher runs and the final ones disagree, so the differences from parallel spins in the rougher runs aren't couplings of the spins, and the order is in doubt.", "The ground state's band edges weren't searched for again with spin–orbit coupling, so its gap with that may be too wide.", "A run with spin–orbit coupling can settle in several states, so it was started both afresh and from the saved density of a run without the coupling. The start from the density gives the values with the coupling, since it ended 228 meV per Np atom below the fresh start, which had no gap, or one under 0.05 eV. These starts can't rule out a still lower state. Each run that read the density was on the DFT code, and its time includes a repeat of the run that saved it."]}}